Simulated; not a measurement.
{"formula": "Pr2SiO4Te", "space_group": "Pbcm", "property": "Bader charges", "method": {"name": "r²SCAN, with Bader's analysis of the density", "program": "our DFT code", "known_error": "In our tests on ten compounds of lanthanides with 4f in the core, our DFT code's charge on the lanthanide was 0.03 to 0.08 e higher than VASP's, and no other element's differed by more."}, "notes": ["A Bader charge is not an oxidation state: in a salt it's usually smaller, and in an alloy it also counts how the atoms share the space.", "Our own script averages the atoms' charges, and gives any maximum of the density on a bond between two like atoms of a non-metal or metalloid to those atoms.", "The values leave out spin–orbit coupling.", "The remaining notes are on the crystal's structure and ground state.", "Pr is calculated as trivalent, with its 4f electrons held in the core, so their moment and levels are left out. Its PAW file is pslibrary's, regenerated with an added f projector that was set by agreement with VASP.", "Pr's filled 4f level can really lie above the anions' bands, and narrow the gap greatly.", "The gap in r²SCAN is usually too narrow, unless a real 4f level lies inside it.", "The ground state's values with spin–orbit coupling are our DFT code's without it, plus the changes that VASP finds in r²SCAN, since our DFT code can't add it with our PAW files that hold 4f electrons in the core."], "structure": {"cell": {"a": 6.373, "b": 7.293, "c": 11.302}, "sites": [["Pr", "4c", 0.1115, 0.25, 0], ["Pr", "4d", 0.3877, 0.5405, 0.25], ["Si", "4c", 0.6127, 0.25, 0], ["O", "8e", 0.234, 0.5794, 0.0356], ["O", "8e", 0.453, 0.2289, 0.614], ["Te", "4d", 0.0976, 0.9259, 0.25]], "relaxed_in": "r²SCAN", "starting_structure": "a measured one from the Crystallography Open Database"}, "values": {"mean_charges_e": {"Pr": 2.15, "Si": 3.29, "O": -1.6, "Te": -1.18}, "mean_basin_volumes_Å3": {"Pr": 17.8, "Si": 2.8, "O": 13.9, "Te": 37.3}}, "ground_state": {"method": "r²SCAN", "program": "our DFT code", "energy_above_hull_meV_per_atom": 0, "magnetic_order_without_4f_moments": "none"}, "run_times": {"this_property": ["Our DFT code, r²SCAN single point with Bader charges (32 atoms, 90 k-points): 29 s on 16 vCPUs (AMD EPYC)."]}}